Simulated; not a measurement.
{"formula": "Pd6Cu2Ga", "space_group": "Fmmm", "property": "plasma frequency and Fermi velocity", "method": {"name": "r²SCAN", "program": "The DFT code and BoltzTraP2 26.3.1", "known_error": "In our tests on 28 metals, its plasma frequencies missed the measured ones by 13% in the median and were mostly too high, most of all in the magnets Fe and FeSn, at 1.7 and 2.6 times the measured."}, "notes": ["BoltzTraP2 interpolated the bands from 790 irreducible k-points. The sums over the Fermi surface are at 300 K, without spin–orbit coupling. The plasma frequency is Drude's, unscreened. All electrons are taken to have one mean free path λ, which isn't calculated. Correlations that make electrons heavier are left out."], "structure": {"cell": {"a": 4.053, "b": 10.286, "c": 12.094}, "sites": [["Pd", "8h", 0, 0.3478, 0], ["Pd", "16m", 0, 0.1574, 0.1648], ["Cu", "8i", 0, 0, 0.3275], ["Ga", "4a", 0, 0, 0]], "relaxed_in": "r²SCAN", "starting_structure": "a calculated one from the Alexandria database"}, "values": {"plasma_frequency_eV": 5.77, "rms_fermi_velocity_1e5_m_per_s": 6.71, "resistivity_times_mean_free_path_1e-16_ohm_m2": 10.8, "lowest_plasma_frequency_eV": 5.65, "highest_plasma_frequency_eV": 5.86, "resistivity_times_mean_free_path_along_best_axis_1e-16_ohm_m2": 10.5, "resistivity_times_mean_free_path_along_worst_axis_1e-16_ohm_m2": 11.7}, "ground_state": {"method": "r²SCAN", "program": "dft", "energy_above_hull_meV_per_atom": 0, "magnetic_order": "none"}, "notes_on_the_results": {"notes": ["The plasma frequency is 5.86 eV along a, 5.80 along c and 5.65 along b, with a root mean square of 5.77. On their own k-mesh, these sums have 0.40 states per eV and atom at the Fermi level.", "The resistivity times λ is 10.5 × 10⁻¹⁶ Ω m² along c, 10.5 along a and 11.7 along b, with a harmonic mean of 10.8."]}, "run_times": {"this_property": ["r²SCAN single point with band energies (9 atoms, 375 k-points, bands at 121 k-points): 23 s on 4 vCPUs (AMD EPYC).", "r²SCAN single point with band energies, 4 runs (9 atoms, 375 k-points): from 15 s (bands at 345 k-points) to 20 s (bands at 790 k-points) on 16 vCPUs (AMD EPYC), summing to 70 s.", "BoltzTraP2, band interpolation and Boltzmann transport, 3 runs (9 atoms, 7 bands): from 15 s (345 irreducible k-points) to 17 s (121 irreducible k-points) on 4 vCPUs (AMD EPYC), summing to 47 s.", "Together these used 23 vCPU-minutes."]}}